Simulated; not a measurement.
{"formula": "CaVSeO6", "space_group": "P-31c", "property": "Bader charges", "method": {"name": "r²SCAN, with Bader's analysis of the density", "program": "our DFT code", "known_error": "In our tests on over 100 crystals, our DFT code's and VASP's mean charges of an element differed by 0.01 e in the median, and by about 0.3 e at most, in perchlorates, where our DFT code's match a calculation with all the electrons."}, "notes": ["A Bader charge is not an oxidation state: in a salt it's usually smaller, and in an alloy it also counts how the atoms share the space.", "Our own script averages the atoms' charges, and gives any maximum of the density on a bond between two like atoms of a non-metal or metalloid to those atoms.", "The remaining notes are on the crystal's structure and ground state.", "r²SCAN can choose the wrong magnetic order, or give one to a crystal that really has none."], "caution": "The crystal's structure or ground state is in some doubt; see the notes after the results.", "values": {"mean_charges_e": {"Ca": 1.69, "V": 2.21, "Se": 2.88, "O": -1.13}, "mean_basin_volumes_Å3": {"Ca": 12.4, "V": 6.8, "Se": 6.3, "O": 13.5}}, "structure": {"cell": {"a": 4.958, "c": 9.994}, "sites": [["Ca", "2b", 0, 0, 0], ["V", "2c", "1/3", "2/3", 0.25], ["Se", "2d", "2/3", "1/3", 0.25], ["O", "12i", 0.0164, 0.3907, 0.6464]], "relaxed_in": "r²SCAN", "starting_structure": "a calculated one from the Alexandria database"}, "ground_state": {"method": "r²SCAN", "program": "our DFT code", "energy_above_hull_meV_per_atom": 140, "magnetic_order": "antiferromagnetic"}, "notes_on_the_results": {"notes": ["The remaining notes are on the crystal's structure and ground state.", "In its magnetic order, a distortion strains the crystal by up to 0.2%, which is averaged out in the structure that is given.", "Without a U, the gap in r²SCAN of a compound with moments on an open d shell can be several times too narrow."]}, "run_times": {"this_property": ["Our DFT code, r²SCAN single point with Bader charges (36 atoms, 128 k-points, spin-polarised): 99 s on 16 vCPUs (AMD EPYC)."]}}